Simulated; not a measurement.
{"formula": "AgCoS2", "space_group": "R3m", "property": "phonon spectrum", "method": {"name": "harmonic phonons by finite displacements in r²SCAN", "program": "Our DFT code for the forces and phonopy 4.13 for the interpolation, with our own scripts for the force constants and sums", "known_error": "In our tests of r²SCAN, 11 of 136 crystals with a measured structure had an imaginary mode, and in 7 crystals whose lowest mode was at 20i to 73i cm⁻¹, VASP's lay within 9 cm⁻¹ of it."}, "notes": ["The force constants are from frozen waves at 8 distinct wavevectors, on a superlattice that is at least 13 Å across.", "The LO–TO splitting is from Born charges and ε∞ found by perturbation theory in our DFT code with r²SCAN.", "The optical frequencies at Γ are without the shift of the longitudinal modes.", "The zone's boundary is listed only where a wave doubles the cell.", "The dispersion's lines are in the reciprocal axes of the conventional cell, and run from Γ up to the wave that doubles the primitive cell. A point with * is interpolated, which is least sure for the lowest branches, and can make a real mode imaginary. At ζ = 0 the longitudinal modes have their shift for that direction. A mode with * that lies below the lowest calculated one may be the interpolation's own error.", "A negative frequency is an imaginary one.", "Wavevectors q are in the reciprocal axes of the conventional cell.", "The remaining notes are on the crystal's structure and ground state.", "r²SCAN puts Cu's and Ag's filled d levels too high, so such a compound's gap is typically 0.6 to 1.1 eV too narrow, and can close."], "caution": "Some of these results are doubtful; see the notes after them.", "values": {"has_imaginary_modes": true, "most_imaginary_frequency_cm-1": -20, "most_imaginary_at": "q = (1/4, 1/4, 3/2)", "highest_frequency_cm-1": 399, "optical_frequencies_at_gamma_cm-1": [17, 17, 178, 277, 277, 320, 371, 371, 398], "highest_longitudinal_frequency_at_gamma_cm-1": 399, "frequencies_at_zone_boundary_cm-1": {"q = (0, 1/2, 1)": [-10, 10, 106, 189, 191, 257, 262, 302, 336, 352, 352, 366], "q = (0, 0, 3/2)": [-7, -7, 43, 43, 114, 144, 275, 275, 321, 374, 374, 399], "q = (1/2, 0, 1/2)": [-4, 12, 110, 185, 202, 253, 271, 299, 330, 344, 355, 366]}, "dispersion_cm-1": {"(ζ, 0, 0)": {"ζ = 0": [0, 0, 0, 17, 32, 178, 277, 281, 320, 371, 375, 398], "ζ = 3/8*": [-5, 16, 102, 165, 183, 251, 278, 278, 339, 345, 353, 371], "ζ = 3/4": [-2, 13, 91, 125, 150, 193, 280, 291, 321, 353, 364, 382], "ζ = 9/8*": [11, 12, 69, 76, 113, 154, 278, 286, 316, 366, 373, 393], "ζ = 3/2": [-10, 10, 106, 189, 191, 257, 262, 302, 336, 352, 352, 366]}, "(ζ, ζ, 0)": {"ζ = 0": [0, 0, 0, 17, 32, 178, 277, 281, 320, 371, 375, 398], "ζ = 1/6*": [-6, 21, 82, 147, 167, 204, 284, 298, 316, 350, 362, 375], "ζ = 1/4": [-17, 21, 108, 180, 216, 249, 269, 307, 324, 340, 348, 359], "ζ = 1/3*": [-23, 22, 109, 194, 233, 262, 264, 314, 327, 336, 341, 349], "ζ = 1/2": [-10, 10, 106, 189, 191, 257, 262, 302, 336, 352, 352, 366]}, "(0, 0, ζ)": {"ζ = 0": [0, 0, 0, 17, 17, 184, 277, 277, 321, 371, 371, 399], "ζ = 3/8*": [2, 2, 23, 23, 35, 181, 277, 277, 321, 371, 371, 399], "ζ = 3/4*": [-4, -4, 33, 33, 68, 171, 276, 276, 321, 372, 372, 399], "ζ = 9/8*": [-6, -6, 40, 40, 98, 156, 275, 275, 321, 374, 374, 399], "ζ = 3/2": [-7, -7, 43, 43, 114, 144, 275, 275, 321, 374, 374, 399]}}, "density_of_states": {"bin_width_cm-1": 20, "percent_of_modes": [9, 2, 1, 1, 3, 6, 1, 3, 5, 5, 2, 2, 5, 6, 10, 4, 7, 13, 9, 2], "percent_imaginary": 6.2}, "mean_frequency_cm-1": null, "zero_point_energy_meV_per_atom": null, "vibrational_entropy_J_per_K_mol_atoms": null, "isochoric_heat_capacity_J_per_K_mol_atoms": null}, "structure": {"cell": {"a": 3.365, "c": 20.04}, "sites": [["Ag", "3a", 0, 0, 0], ["Co", "3a", 0, 0, 0.156], ["S", "3a", 0, 0, 0.4295], ["S", "3a", 0, 0, 0.8791]], "relaxed_in": "r²SCAN", "starting_structure": "a calculated one from the Alexandria database"}, "ground_state": {"method": "r²SCAN", "program": "our DFT code", "energy_above_hull_meV_per_atom": 45, "magnetic_order": "none"}, "notes_on_the_results": {"notes": ["There are imaginary modes at 6 of the 8 wavevectors that were calculated. The lowest calculated mode is 20i cm⁻¹ at q = (1/4, 1/4, 3/2). It has 100% of its kinetic energy on Ag, and moves the atoms mostly perpendicular to c. Ag moves furthest. So the crystal would probably distort at 0 K, unless zero-point motion prevents it. Heat can make such a structure stable, which harmonic phonons can't show.", "The sums over the modes don't count as values, since they need every mode to be real. With every imaginary mode, which is 6.2% of all, taken as a real one of the same size, the sums over the zone give a mean frequency of 221 cm⁻¹, a zero-point energy of 41.1 meV per atom, and at 298 K an entropy of 35.1 and a heat capacity of 22.2 J/(K·mol of atoms).", "The remaining notes are on the crystal's structure and ground state.", "The crystal lies 45 meV per atom above another structure of this formula, one from OQMD in space group R-3m."]}, "run_times": {"this_property": ["Our DFT code, r²SCAN single point, 9 runs (4 atoms, 800 k-points): 18 to 45 s each on 4 vCPUs (Intel Xeon), summing to 6.0 min.", "Our DFT code, r²SCAN single point, 48 runs: from 9 s (8 atoms, 400 k-points) to 79 s (16 atoms, 200 k-points) on 16 vCPUs, summing to 20 min.", "Our DFT code, r²SCAN DFPT permittivity and Born charges with their ground state (4 atoms, 432 k-points, 864-point k-mesh for the density and further k-points of its own for the field's response): 81 s on 4 vCPUs (Intel Xeon).", "phonopy, phonon spectrum and thermal properties from given force constants (4 atoms): 2 s on 4 vCPUs (AMD EPYC).", "phonopy, phonon density of states from given force constants (4 atoms): 2 s on 4 vCPUs (AMD EPYC).", "phonopy, phonon dispersion from given force constants (4 atoms): 1 s on 4 vCPUs (AMD EPYC).", "Together these used 5.8 vCPU-hours."]}}